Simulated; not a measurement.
{"formula": "HfPd12Au6", "space_group": "R-3", "property": "Mössbauer parameters", "of": {"nucleus": "197Au"}, "method": {"name": "r²SCAN", "program": "dft", "known_error": "Those of linear gold(I) were 11 to 38% too small, and those of square-planar gold(III) up to 1.9 mm/s off, most of all where the measured one is near zero."}, "notes": ["Spin–orbit coupling is left out, which can move the gradients at and beside Hf and Au. In our tests it moved some heavy elements' by next to nothing, and Bi's in Bi₂Se₃ by over half.", "Where the asymmetry is near 1, the signs and Vzz's axis say little."], "structure": {"cell": {"a": 12.281, "c": 6.944}, "sites": [["Hf", "3a", 0, 0, 0], ["Pd", "18f", 0.0171, 0.138, 0.6699], ["Pd", "18f", 0.0728, 0.5624, 0.6669], ["Au", "18f", 0.0339, 0.2789, 0.3311]], "relaxed_in": "r²SCAN", "starting_structure": "a guess, made by putting other elements into another crystal's structure, and relaxing or resizing it with learned potentials"}, "values": {"sites": {"Au": {"isomer_shift_mm_per_s": null, "quadrupole_splitting_mm_per_s": -0.19, "Vzz_1e21_V_per_m2": -1.59, "asymmetry": 0.91, "Vzz_axis": "at 63° to its shortest bond (to Pd)"}}}, "ground_state": {"method": "r²SCAN", "program": "dft", "energy_above_hull_meV_per_atom": 0, "magnetic_order": "none"}, "notes_on_the_results": {"notes": ["The parameters are for atoms at rest. Velocities are for the γ ray of 77.3 keV. The splitting has the sign of eQVzz, for the ground level's tabulated quadrupole moment Q of +547 mb (Stone, IAEA, INDC(NDS)-0833, 2021).", "At Au the isomer shift comes out as +0.63 mm/s.", "By Löwdin's projections in the DFT code, Au's d orbitals hold 9.72 electrons, and dxy + dx²−y² − (dxz + dyz)/2 − dz² is +0.01, with z along the axis of Vzz. These counts move charge from anions to cations, so they compare only between sites with like neighbours, and to about 0.03 electron. A positive imbalance makes Vzz more positive, but uneven p orbitals, which aren't counted, often outweigh it.", "The isomer shift is against a source in Pt, from the density at the nucleus by a straight line that is fitted to the measured shifts of 12 sites. It misses those by nearly a fifth of their range, so the shift isn't given as a value."]}, "run_times": {"this_property": ["r²SCAN single point with electric field gradients (19 atoms, 9×9×9 k-mesh): 53 s on 16 vCPUs (Intel Xeon).", "r²SCAN single point with electric field gradients on a coarser k-mesh as a check (19 atoms, 7×7×7 k-mesh): 2.0 min on 4 vCPUs (Intel Xeon).", "r²SCAN single point (19 atoms, 7×7×7 k-mesh): 46 s on 16 vCPUs (Intel Xeon).", "Together these used 34 vCPU-minutes."]}}